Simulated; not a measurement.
{"formula": "La3YSe4", "space_group": "Cmmm", "property": "plasma frequency and Fermi velocity", "method": {"name": "r²SCAN+rVV10", "program": "The DFT code and BoltzTraP2 26.3.1", "known_error": "In our tests on 28 metals, its plasma frequencies missed the measured ones by 13% in the median and were mostly too high, most of all in the magnets Fe and FeSn, at 1.7 and 2.6 times the measured."}, "notes": ["BoltzTraP2 interpolated the bands from 7696 irreducible k-points. The sums over the Fermi surface are at 300 K, without spin–orbit coupling. The plasma frequency is Drude's, unscreened. All electrons are taken to have one mean free path λ, which isn't calculated. Correlations that make electrons heavier are left out."], "structure": {"cell": {"a": 8.504, "b": 12.006, "c": 4.227}, "sites": [["La", "2a", 0, 0, 0], ["La", "4f", 0.25, 0.25, 0.5], ["Y", "2b", 0.5, 0, 0], ["Se", "4h", 0.2639, 0, 0.5], ["Se", "4i", 0, 0.2573, 0]], "relaxed_in": "r²SCAN+rVV10", "starting_structure": "a calculated one from the Alexandria database"}, "values": {"plasma_frequency_eV": 5.1, "rms_fermi_velocity_1e5_m_per_s": 6.62, "resistivity_times_mean_free_path_1e-16_ohm_m2": 13.5, "lowest_plasma_frequency_eV": 5.05, "highest_plasma_frequency_eV": 5.13, "resistivity_times_mean_free_path_along_best_axis_1e-16_ohm_m2": 13.3, "resistivity_times_mean_free_path_along_worst_axis_1e-16_ohm_m2": 13.9}, "ground_state": {"method": "r²SCAN+rVV10", "program": "dft", "energy_above_hull_meV_per_atom": 11, "magnetic_order": "none"}, "notes_on_the_results": {"notes": ["The plasma frequency is 5.13 eV along a, 5.12 along b and 5.05 along c, with a root mean square of 5.10. On their own k-mesh, these sums have 0.61 states per eV and atom at the Fermi level.", "The resistivity times λ is 13.3 × 10⁻¹⁶ Ω m² along a, 13.4 along b and 13.9 along c, with a harmonic mean of 13.5."]}, "run_times": {"this_property": ["r²SCAN+rVV10 single point with band energies, 15 runs (8 atoms, 224 k-points): from 7 s (bands at 64 k-points) to 48 s (bands at 1,924 k-points) on 16 vCPUs (AMD EPYC), summing to 6.7 min.", "BoltzTraP2, band interpolation and Boltzmann transport, 5 runs (8 atoms, 5 bands): from 4 s (64 irreducible k-points) to 46 s (2,912 irreducible k-points) on 4 vCPUs (Intel Xeon), summing to 71 s.", "BoltzTraP2, band interpolation and Boltzmann transport (8 atoms, 5 bands, 7,696 irreducible k-points): 3.5 min on 32 vCPUs (Intel Xeon).", "Together these used 3.7 vCPU-hours."]}}